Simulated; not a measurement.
{"formula": "Pb2Te3", "space_group": "C2/c", "property": "lattice thermal conductivity", "of": {"temperature_K": 600}, "method": {"name": "the phonons' Boltzmann equation with three-phonon, four-phonon and isotope scattering, and wave-like tunnelling between branches, on forces from r²SCAN+rVV10", "program": "The DFT code, phono3py 4.13 and FourPhonon 1.3, with our own scripts for the force constants", "known_error": "In our tests near 300 K, some in PBEsol, crystals that were too anharmonic for this method or had imaginary modes came out at 0.3 to 4 times the measured value."}, "notes": ["An element's sites are numbered in the order in which the structure lists them.", "Wavevectors q are in the reciprocal axes of the conventional cell.", "The vibrations are calculated without spin–orbit coupling, which can shift them with such heavy atoms.", "The remaining notes are on the crystal's structure and ground state.", "The ground state's two gaps alone don't show whether spin–orbit coupling has inverted the bands.", "Without spin–orbit coupling, the gap in r²SCAN+rVV10 of a compound of Pb, Bi or Po can be far wider than the real one, as it is in PbTe and Bi₂Te₃.", "With spin–orbit coupling a gap in r²SCAN+rVV10 is usually too narrow, unless the bands are inverted, so it needn't be nearer the real one than the gap without."], "caution": "Some of these results are doubtful; see the notes after them.", "structure": {"cell": {"a": 10.851, "b": 6.929, "c": 9.531, "beta": 108.24}, "sites": [["Pb", "8f", 0.1175, 0.1962, 0.1204], ["Te", "4e", 0, 0.8515, 0.25], ["Te", "8f", 0.166, 0.4003, 0.4332]], "relaxed_in": "r²SCAN+rVV10", "starting_structure": "a calculated one from the Alexandria database"}, "values": {"conductivity_W_per_m_K": null}, "ground_state": {"method": "r²SCAN+rVV10", "program": "dft", "energy_above_hull_meV_per_atom": 78, "magnetic_order": "none"}, "notes_on_the_results": {"notes": ["The conductivity isn't settled, since in displacements as large as thermal motion's at 600 K the cubic forces are 37.5% of the harmonic ones, and we trust force constants of the lattice at rest only up to 30%. The fitted force constants give no imaginary phonon.", "Its phonons' widths are on average 25.5% of their frequencies, counting none as over 100%, where we trust this perturbation theory only up to 8%. The solution itself came to 0.28 W/(m K), as a mean over directions. That and the figures below may be far off, and count as no values. In our tests, crystals that were too anharmonic mostly came out at 0.4 to 0.9 times their measured conductivities, but CuI at 4 times. The force constants were fitted to the forces in 142 randomly displaced supercells, with Born charges found by perturbation theory with r²SCAN.", "By direction, the solution came to 0.28 W/(m K) along a, 0.28 along b and 0.30 along c, and its principal values are 0.24, 0.28 and 0.31. The lowest lies 24° from the normal to b and c.", "The heat capacity is 1.21 MJ/(m³ K). In displacements as large as classical thermal motion's, the cubic forces are 37% of the harmonic ones. The strongest bonds set that figure, which says little of a loosely held atom. Over all the modes, most of which carry little heat, the phonons' widths are on average 25.5% of their frequencies. Four-phonon collisions make 22% of the scattering of those that carry the heat.", "Half of the heat is carried by phonons below 23 cm⁻¹, and nine tenths below 77, in a spectrum that reaches 165 and whose widest gap runs from 114 to 157. Half is carried by free paths of over 0.92 nm, in modes that hold 3.5% of the heat capacity. Half is carried by phonons that are faster than 0.99 km/s, and half by those that live longer than 0.94 ps. These medians follow whichever modes still carry the heat, so more scattering can raise them.", "By frequency, in steps of 10 cm⁻¹ from zero, the shares of the heat are 15, 30, 16, 11, 7, 6, 4, 3 and 4%, with 5% above 90. By branch, counted from the lowest at each wavevector, the first 6 carry 26, 15, 15, 6, 5 and 2%, and the other 24 together 31%.", "These are the 8 modes with the largest shares of the heat on this mesh of 882 wavevectors, each with its number of equivalent wavevectors, its frequency, speed and lifetime, and their joint share: branch 1 at q = (1/7, 0, 0), ×2, 6 cm⁻¹, 1.5 km/s, 30 ps, 3.1%; branch 1 at q = (0, 0, 1/7), ×2, 7 cm⁻¹, 1.4 km/s, 28 ps, 2.9%; branch 3 at q = (0, 1/9, 0), ×2, 12 cm⁻¹, 2.2 km/s, 5.6 ps, 1.6%; branch 3 at q = (0, 0, 1/7), ×2, 13 cm⁻¹, 2.5 km/s, 4.9 ps, 1.5%; branch 2 at q = (0, 0, 1/7), ×2, 8 cm⁻¹, 1.5 km/s, 14 ps, 1.5%; branch 3 at q = (1/7, 0, 0), ×2, 10 cm⁻¹, 2.2 km/s, 6.3 ps, 1.3%; branch 3 at q = (1/7, 0, −1/7), ×2, 15 cm⁻¹, 2.3 km/s, 4.9 ps, 1.3%; branch 1 at q = (0, 1/9, 0), ×2, 8 cm⁻¹, 1.3 km/s, 13 ps, 1.3%. The modes nearest Γ also stand for the longer waves that the mesh misses, so their shares, and those of the lowest frequencies, depend on the mesh. The four-phonon rates are sampled at random, so the lifetime and share of a mode that is scattered mostly that way can be far off.", "It would be 11% higher without four-phonon scattering, the same with one isotope of each element, and the same by relaxation times, which treat every collision as resisting the flow. Tunnelling between modes gives 65% of it, or 0.18 W/(m K), which is left out of the shares of the heat above. Our own correction for the longest sound waves, which phono3py's mesh samples poorly, gives 3% of the conductivity. In grains of 100 nm, whose walls scatter every phonon, it is 0.27 W/(m K), or 96% as much. That includes 0.18 W/(m K) of tunnelling, which was calculated again with the walls' scattering added to the modes' widths. Of the heat in those grains, tunnelling aside, half is carried below 24 cm⁻¹ and nine tenths below 79, and the lowest three branches carry 53%. With tunnelling, the conductivity within such a grain is 0.27 W/(m K) along a, 0.27 along b and 0.29 along c. Tunnelling isn't calculated again for the mean values without four-phonon scattering and with one isotope of each element, but is held at 0.18 W/(m K).", "By the fitted force constants, the lowest optical mode at Γ is 19 cm⁻¹, with 74% of its kinetic energy on Te (64% on Te2) and 26% on Pb; and the lowest mode of the waves that double the cell, at q = (1/2, 1/2, 1/2), is 5 cm⁻¹, with 56% of its kinetic energy on Pb and 44% on Te (31% on Te2 and 14% on Te1). Under 40 cm⁻¹ the fit can be off by tens of cm⁻¹, and can hide a weak instability. A mode can be low because its atoms are heavy, so these shares needn't show which atom is held most loosely.", "At 600 K its phonons are strongly damped. Heat then also shifts their frequencies, which is left out, and can change the value by a third or more.", "In its harmonic spectrum, by frozen waves, a mode at Γ or on the zone's boundary is too soft, beside the calculation's noise, to be sure of its frequency or that it's real."]}, "run_times": {"this_property": ["Drawing of randomly displaced supercells: 2 s on 4 vCPUs (AMD EPYC).", "r²SCAN+rVV10 single point, 146 runs: from 9 s (30 atoms, 2×2×2 k-mesh) to 65 s (50 atoms, 18 k-points) on 16 vCPUs, summing to 66 min.", "r²SCAN DFPT permittivity and Born charges with their ground state (10 atoms, 120 k-points, further k-points of its own for the field's response): 2.4 min on 16 vCPUs (AMD EPYC).", "phono3py and FourPhonon, phonon Boltzmann transport with three-phonon scattering and randomly sampled four-phonon processes, after a fit of force constants to given forces (10 atoms, 882 three-phonon q-points): 4.8 min on 16 vCPUs (AMD EPYC).", "Together these used 20 vCPU-hours."]}}